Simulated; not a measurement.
{"formula": "SrGe3S4", "space_group": "Pm", "property": "piezoelectric response", "method": {"name": "r²SCAN, from the Berry phases and stresses of strained cells, the Born charges and the vibrations at Γ, at 0 K", "program": "dft", "known_error": "In our tests of r²SCAN on three crystals like wurtzite, d₃₃ was 2 to 20% from the measured one, and a soft crystal's coefficients, or those whose electrons' and atoms' parts largely cancel, can be much further off."}, "notes": ["The coefficients are the independent ones of one domain, in Voigt's notation, with x along a and y in the plane of a and b. e is for a held strain, and d for a free crystal. Both change sign in the inverted crystal."], "values": {"largest_longitudinal_e_C_per_m2": 0.56, "largest_longitudinal_d_pC_per_N": 10.5, "largest_shear_d_pC_per_N": 37.2, "size_of_hydrostatic_d_pC_per_N": 7.5, "largest_longitudinal_g_mV_m_per_N": 52.0, "largest_thickness_coupling_k2_percent": 1.6, "largest_shear_thickness_coupling_k2_percent": 2.5, "largest_clamped_film_e31f_C_per_m2": 0.96, "largest_harvesting_figure_GPa": 3.8, "e_C_per_m2": {"e11": -0.19, "e12": -0.35, "e13": -0.41, "e15": -0.1, "e24": 0.1, "e26": -0.25, "e31": -0.35, "e32": 0.78, "e33": 0.35, "e35": 0.02}, "d_pC_per_N": {"d11": 1.5, "d12": -3.9, "d13": -4.6, "d15": -4.9, "d24": 3.2, "d26": -6.0, "d31": -20.2, "d32": 17.0, "d33": 5.6, "d35": 8.5}, "elastic_constants_GPa": {"C11": 56.8, "C12": 37.3, "C13": 19.9, "C22": 85.8, "C23": 17.1, "C33": 77.2, "C44": 32.2, "C55": 20.7, "C66": 41.3, "C15": 6.4, "C25": -2.5, "C35": 3.1, "C46": -0.3}}, "structure": {"cell": {"a": 4.3, "b": 3.817, "c": 10.921, "beta": 91.49}, "sites": [["Sr", "1a", 0, 0, 0], ["Ge", "1a", 0.1774, 0, 0.5161], ["Ge", "1b", 0.5338, 0.5, 0.7159], ["Ge", "1b", 0.7737, 0.5, 0.2359], ["S", "1a", 0.4273, 0, 0.2316], ["S", "1a", 0.9023, 0, 0.7154], ["S", "1b", 0.4946, 0.5, 0.9287], ["S", "1b", 0.8477, 0.5, 0.4481]], "relaxed_in": "r²SCAN", "starting_structure": "a calculated one from the Open Quantum Materials Database"}, "ground_state": {"method": "r²SCAN", "program": "dft", "energy_above_hull_meV_per_atom": 103, "magnetic_order": "none"}, "notes_on_the_results": {"notes": ["The longitudinal e is largest in size along (x, y, z) = (−0.28, 0.74, 0.61), at +0.56 C/m². Of that, −0.19 comes from the electrons with the atoms held, and +0.75 from the atoms' shifts.", "A plate's most nearly longitudinal thickness vibration has a coupling k² of up to 1.6%, with the plate's normal along (x, y, z) = (−0.25, 0.69, 0.68). Along it, the static permittivity with the cell held is 27.0, and the stiffness against stretching is 82 GPa. A shear thickness vibration's k² is up to 2.5%, with the normal along (x, y, z) = (−0.61, 0.46, 0.65). Its motion is along (x, y, z) = (0.81, 0.58, 0.03), with an e of 0.31 C/m² in size and a stiffness at zero field of 16.5 GPa. The static permittivity along that normal is 25.9.", "In a film that its substrate holds in the plane, the transverse coefficient e₃₁,f, which is the charge on its faces for a stretch in the plane, is up to 0.96 C/m² in size, with the film's normal along (x, y, z) = (−0.57, 0.00, 0.82). With that normal, e₃₁,f is +0.96 C/m² for a stretch along (x, y, z) = (0.00, 1.00, 0.00), against +0.03 for one across that. Of the +0.96, +0.29 comes from the electrons with the atoms held, and +0.67 from the atoms' shifts, to which the vibration at 48 cm⁻¹ (56% Ge and 35% S, by kinetic energy) gives +0.76. The harvesting figure e₃₁,f²/ε is up to 3.8 GPa, with the normal along (x, y, z) = (−0.61, 0.00, 0.79), where the film's relative permittivity is 27.2.", "In size, the largest longitudinal d is 10.5 pC/N, along (x, y, z) = (−0.85, 0.00, 0.53). The largest voltage coefficient g of a plate with electrodes on its faces, which is d over the free crystal's permittivity, both along its normal, is 52.0 mV m/N, along (x, y, z) = (0.87, 0.00, 0.49). The largest shear coefficient of any cut is 37.2 pC/N in size, with the field along (x, y, z) = (0.03, 0.00, 1.00), and the shear in the plane normal to the field. The hydrostatic coefficient, which is the polarisation that an equal pressure on all sides gives, is 7.5 pC/N in size.", "The remaining notes are on the crystal's structure and ground state.", "At its size, the gap in r²SCAN is typically 20 to 40% too narrow, by our tests, and can be under half the real one."]}, "run_times": {"this_property": ["r²SCAN DFPT Γ-point phonons, permittivity and Born charges with their ground state (8 atoms, 120 k-points, 360-point k-mesh for the density and further k-points of its own for the field's response): 2.7 min on 16 vCPUs (Intel Xeon).", "r²SCAN single point with Berry-phase polarisation, 9 runs (8 atoms, 660 k-points): 22 to 41 s each on 16 vCPUs (Intel Xeon), summing to 4.7 min.", "Together these used 2.0 vCPU-hours."]}}